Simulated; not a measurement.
{"formula": "Mn2NiRh5", "space_group": "Pbam", "property": "electric field gradients and quadrupole couplings", "method": {"name": "r²SCAN", "program": "our DFT code", "known_error": "In our tests on 74 crystals, none a known magnet or with a U, 83 quadrupole couplings lay typically 10% from the measured ones, but small ones can be far off, and in four salts with nearly degenerate d orbitals Fe's Mössbauer splittings were mostly 1.6 to 3 times too large."}, "notes": ["The gradients are for atoms at rest. Vzz is the tensor's principal value of largest size. A coupling is the size of eQVzz/h, for the isotope's tabulated quadrupole moment Q (Stone, IAEA, INDC(NDS)-0833, 2021). A site's number counts its element's sites in the structure's order.", "The gradient at Ni is less sure than the known error says. In our repeats of gradients over 0.3 × 10²¹ V/m² that passed our other checks, our DFT code's and VASP's sizes differed by over a quarter at 17 of 48 sites of Ni and 12 of 44 of Ir, against 4% of all others.", "The gradients are those of the magnetic state, whose order, uneven filling of the orbitals or slight distortion can give a site a gradient or an asymmetry that the structure's symmetry forbids. Where it makes a site's atoms differ, the largest is given. An NQR line leaves out the hyperfine field of that order, which would split it.", "The remaining notes are on the crystal's structure and ground state.", "r²SCAN can give a metal moments that are too large, or that the real one lacks, and can choose the wrong order."], "caution": "Some of these results are doubtful; see the notes after them.", "values": {"sites": {"Mn": {"Vzz_1e21_V_per_m2": 0.87, "asymmetry": 0.85, "Vzz_axis": "at 42° to its shortest bond (to Rh)", "isotope": "55Mn", "quadrupole_coupling_size_MHz": 6.98, "highest_NQR_line_MHz": 1.89}, "Ni": {"Vzz_1e21_V_per_m2": 1.02, "asymmetry": 0.72, "isotope": "61Ni", "quadrupole_coupling_size_MHz": 4.01, "highest_NQR_line_MHz": 2.17}, "Rh1": {"Vzz_1e21_V_per_m2": null}, "Rh2": {"Vzz_1e21_V_per_m2": -1.41, "asymmetry": 0.47}, "Rh3": {"Vzz_1e21_V_per_m2": 1.32, "asymmetry": 0.68}}}, "structure": {"cell": {"a": 5.294, "b": 10.572, "c": 3.807}, "sites": [["Mn", "4g", 0.2422, 0.3754, 0], ["Ni", "2b", 0, 0, 0.5], ["Rh", "2d", 0, 0.5, 0.5], ["Rh", "4g", 0.235, 0.1222, 0], ["Rh", "4h", 0.0161, 0.7514, 0.5]], "relaxed_in": "r²SCAN", "starting_structure": "a calculated one from the Alexandria database"}, "ground_state": {"method": "r²SCAN", "program": "our DFT code", "energy_above_hull_meV_per_atom": 23, "magnetic_order": "antiferromagnetic"}, "notes_on_the_results": {"notes": ["In 10²¹ V/m², Vzz comes out as −0.42 (asymmetry 0.02) at Rh1. That isn't given as a value, since it changes much with the k-points.", "By Löwdin's projections, Mn's d orbitals hold 5.53 electrons, and dxy + dx²−y² − (dxz + dyz)/2 − dz² is +0.04, with z along the axis of Vzz. These counts move charge from anions to cations, so they compare only between sites with like neighbours, and to about 0.03 electron. A positive imbalance makes Vzz more positive, but uneven p orbitals, which aren't counted, often outweigh it.", "At Ni, Rh2 and Rh3, a coarser mesh of k-points may change the gradient by up to a quarter, or by 0.04 × 10²¹ V/m² where it is small.", "Where the asymmetry is near 1, Vzz's sign and axis say little."]}, "run_times": {"this_property": ["Our DFT code, r²SCAN single point with electric field gradients, 2 runs (32 atoms, spin-polarised): 57 s (120 k-points) and 2.1 min (240 k-points) on 16 vCPUs (AMD EPYC).", "Our DFT code, r²SCAN single point (32 atoms, 210 k-points, spin-polarised): 1.7 min on 16 vCPUs (AMD EPYC).", "Together these used 76 vCPU-minutes."]}}